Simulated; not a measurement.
{"formula": "K2CdCrCl6", "space_group": "P2_1/c", "property": "electric field gradients and quadrupole couplings", "method": {"name": "r²SCAN+U+rVV10 (U = 1 eV on Cr)", "program": "dft", "known_error": "In our tests on 74 crystals, none a known magnet or with a U, 83 quadrupole couplings lay typically 10% from the measured ones, but small ones can be far off, and in four salts with nearly degenerate d orbitals Fe's Mössbauer splittings were mostly 1.6 to 3 times too large."}, "notes": ["The gradients are for atoms at rest. Vzz is the tensor's principal value of largest size. A coupling is the size of eQVzz/h, for the isotope's tabulated quadrupole moment Q (Stone, IAEA, INDC(NDS)-0833, 2021). A site's number counts its element's sites in the structure's order.", "The gradients are those of the magnetic state, whose order, uneven filling of the orbitals or slight distortion can give a site a gradient or an asymmetry that the structure's symmetry forbids. Where it makes a site's atoms differ, the largest is given. An NQR line leaves out the hyperfine field of that order, which would split it.", "The remaining notes are on the crystal's structure and ground state.", "In our tests on five chlorides and bromides, the gap in r²SCAN with a U was up to 1.5 eV too narrow.", "r²SCAN+U+rVV10 can choose the wrong magnetic order, or give one to a crystal that really has none."], "caution": "The crystal's structure or ground state is in some doubt; see the notes after the results.", "structure": {"cell": {"a": 6.853, "b": 7.368, "c": 11.993, "beta": 124.27}, "sites": [["K", "4e", 0.2236, 0.0792, 0.7489], ["Cd", "2a", 0, 0, 0], ["Cr", "2d", 0.5, 0, 0.5], ["Cl", "4e", 0.1707, 0.1839, 0.4607], ["Cl", "4e", 0.257, 0.6878, 0.4587], ["Cl", "4e", 0.3449, 0.0063, 0.2628]], "relaxed_in": "r²SCAN+U+rVV10 (U = 1 eV on Cr)", "starting_structure": "a calculated one from the Alexandria database"}, "values": {"sites": {"K": {"Vzz_1e21_V_per_m2": 0.5, "asymmetry": 0.75, "isotope": "39K", "quadrupole_coupling_size_MHz": 0.733, "highest_NQR_line_MHz": 0.399}, "Cd": {"Vzz_1e21_V_per_m2": -11.3, "asymmetry": 0.36}, "Cr": {"Vzz_1e21_V_per_m2": -7.45, "asymmetry": 0.09, "isotope": "53Cr", "quadrupole_coupling_size_MHz": 27.0, "highest_NQR_line_MHz": 13.5}, "Cl1": {"Vzz_1e21_V_per_m2": 10.6, "asymmetry": 0.09, "Vzz_axis": "at 12° to its shortest bond (to Cr)", "isotope": "35Cl", "quadrupole_coupling_size_MHz": 21.0, "highest_NQR_line_MHz": 10.5}, "Cl2": {"Vzz_1e21_V_per_m2": 11.2, "asymmetry": 0.02, "Vzz_axis": "towards a neighbouring Cd", "isotope": "35Cl", "quadrupole_coupling_size_MHz": 22.1, "highest_NQR_line_MHz": 11.0}, "Cl3": {"Vzz_1e21_V_per_m2": 11.3, "asymmetry": 0.16, "Vzz_axis": "towards a neighbouring Cr", "isotope": "35Cl", "quadrupole_coupling_size_MHz": 22.3, "highest_NQR_line_MHz": 11.2}}}, "ground_state": {"method": "r²SCAN+U+rVV10", "program": "dft", "energy_above_hull_meV_per_atom": 25, "magnetic_order": "ferromagnetic"}, "notes_on_the_results": {"notes": ["By Löwdin's projections, Cl1's p orbital along the axis of Vzz holds 1.79 electrons, and the two across it 1.94 each on average; Cl2's p orbital along the axis of Vzz holds 1.80 electrons, and the two across it 1.95 each on average; Cl3's p orbital along the axis of Vzz holds 1.78 electrons, and the two across it 1.94 each on average. These counts move charge from anions to cations, so they compare only between sites with like neighbours, and to about 0.03 electron. In our tests an imbalance of under 0.2 electron followed the gradient poorly.", "The remaining notes are on the crystal's structure and ground state.", "The electrons with a U may settle in several states, and this is the lowest that a search found in this cell."]}, "run_times": {"this_property": ["r²SCAN+U+rVV10 single point with electric field gradients (20 atoms, 128 k-points, spin-polarised): 31 s on 16 vCPUs (AMD EPYC).", "r²SCAN+U+rVV10 single point (20 atoms, 128 k-points, spin-polarised): 1.7 min on 16 vCPUs (Intel Xeon).", "Together these used 36 vCPU-minutes."]}}